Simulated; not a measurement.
{"formula": "RbScSe4", "space_group": "P4/nbm", "property": "orbital make-up of the electronic states", "method": {"name": "r²SCAN+rVV10, with Löwdin's projections of the states", "program": "our DFT code", "known_error": "In our tests on 61 crystals, our DFT code and VASP agreed within 0.05 eV on a centre and 1 point on a share nine times in ten, but another choice of orbitals often changes a share by 10 to 60% of itself, and typically moves a centre by 0.1 eV, or by 0.3 for an early metal's d and 0.7 for a metal's p."}, "notes": ["Our DFT code projects the states on free atoms' orbitals, made orthogonal by Löwdin's method, and our own script averages over energy, so counts and shares are approximate.", "A shell's centre is the mean energy of the middle 80% of its filled states, over all its element's atoms, and its marks are the means around their 10% and 90% points. Its count includes its share of the bonds, so a formally empty shell has one too.", "Energies are from the valence-band top, and states are counted down to −17 eV. A shell may have gaps between its marks, so its centre is a mean and needn't be a level. Weight in a distant band can pull a mark far out, and the centre too.", "The shares of the highest filled and the lowest empty state are means over any states that are degenerate with them. Those within 0.3 eV can differ, since a flatter band nearby can outweigh that state.", "The rest of the states lies in shells that aren't named, such as most elements' outer s, or in no orbital, as between the atoms. Most metals' empty p shells aren't projected on, so their neighbours' counts and shares take in part of that weight.", "The d shell of Sc is wide enough to take in part of the neighbours' states, so its weight in the filled states can be too high.", "These states are calculated without spin–orbit coupling, which would split Rb 4p and Se 4p."], "caution": "The crystal's structure or ground state is in some doubt; see the notes after the results.", "values": {"filled_shells": {"Rb 4p": {"electrons_per_atom": 6.0, "centre_eV": -11.84, "lower_mark_eV": -12.2, "upper_mark_eV": -11.7}, "Sc 3d": {"electrons_per_atom": 1.7, "centre_eV": -3.09, "lower_mark_eV": null, "upper_mark_eV": -1.3}, "Se 4p": {"electrons_per_atom": 4.5, "centre_eV": -3.55, "lower_mark_eV": -6.4, "upper_mark_eV": -1.6}}, "shares_within_0.3_eV_of_the_valence_band_top_percent": {"Se 4p": 80, "Sc 3d": 19, "the rest": 1}, "shares_within_0.3_eV_of_the_conduction_band_bottom_percent": {"Se 4p": 51, "Sc 3d": 35, "the rest": 14}, "shares_of_the_highest_filled_state_percent": {"Se 4p": 80, "Sc 3d": 19}, "shares_of_the_lowest_empty_state_percent": {"Se 4p": 49, "Sc 3d": 36, "the rest": 16}}, "structure": {"origin_choice": 2, "cell": {"a": 6.079, "c": 8.384}, "sites": [["Rb", "2a", 0.25, 0.25, 0], ["Sc", "2b", 0.25, 0.25, 0.5], ["Se", "8m", 0.1102, 0.8898, 0.3083]], "relaxed_in": "r²SCAN+rVV10", "starting_structure": "a calculated one, made by putting other elements into a structure from the Materials Project or the Crystallography Open Database and relaxing it with the learned potential PET-OMat"}, "ground_state": {"method": "r²SCAN+rVV10", "program": "our DFT code", "energy_above_hull_meV_per_atom": 19, "magnetic_order": "none"}, "notes_on_the_results": {"notes": ["Part of Sc 3d lies far down, among the s bands, which pull its lower mark down to −9.4 eV, so that isn't given as a value.", "The highest energy at which Rb 4p holds most of the states is −11.54 eV, and the next band begins 5.25 eV above that.", "The remaining notes are on the crystal's structure and ground state.", "In r²SCAN+rVV10, a gap as narrow as this crystal's is often half the real one, or less."]}, "run_times": {"this_property": ["Our DFT code, r²SCAN+rVV10 single point with density of states (12 atoms, 100 k-points, 567-point k-mesh for the density of states): 17 s on 16 vCPUs (Intel Xeon)."]}}